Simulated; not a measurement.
{"property": "binding energies and charge levels of a defect pair", "host": "zinc-blende InP", "formula": "InP", "space_group": "F-43m", "defect": "Mg on a site of In next to Mg on a site of In", "symbol": "Mg_In–Mg_In", "method": "The defects' values and the gaps are calculated by DFT, and not measured. The main ones are the hybrid HSE06's, with r²SCAN's beside them where those were obtained. The program is the DFT code, a plane-wave PAW code, at 420 eV, with one mean-value k-point in each supercell. In every functional the cell is held at r²SCAN's lattice, and the host's sites and the distances between them are r²SCAN's. At each charge r²SCAN relaxed many starts in the small cell (sites, bonds made or broken, spins and random moves), and the best of those in the main cell. HSE06 then relaxed the best few at the charges that might be stable, with further starts where a carrier might settle on one atom. In the main cell the lowest states' energies add r²SCAN's change from that k-point to a 2×2×2 mesh. Charged cells have Kumagai and Oba's correction (Phys. Rev. B 89, 195205), by our own code, with the static permittivity. Band edges are the perfect crystal's in the same functional, a hybrid's from a coarse mesh plus r²SCAN's change to a fine one, and they aren't shifted to the measured gap. As a check of the size, r²SCAN's lowest structures were relaxed again in the large cell. There is no spin–orbit coupling, dispersion term or vibrational energy. Each run's spin is collinear and fixed. Open shells with no net spin were tried only on dangling bonds in a covalent crystal, or where some moments had turned over by themselves. Holes on separate anions were mostly tried only with parallel spins, so their net spin is undecided.", "known_error": "Against 60 measured levels of pairs, most of them in Si and none a deep one in an oxide, this method's HSE06 missed by 0.09 eV on average and by at most 0.42, so close levels or spins may be in the wrong order, and 14 of the 60 came out metastable or at or beyond a band's edge. Against 18 measured binding energies HSE06 missed by 0.21 eV on average and by at most 0.74, nearly always binding too strongly. Other functionals' values weren't checked against measurements. Levels in wide-gap oxides and nitrides are probably less sure, since they move with the share of exact exchange. The large cell moved about 95% of r²SCAN's levels and bindings by 0.09 eV or less, though it tends to move a layered host's further. Searching 61 defects again, with three times the random moves, found a lower state in HSE06 for 5 of them, by 0.2 to 0.5 eV, and at 7 of 183 stable charges.", "definitions": "The two parts are nearest neighbours of their kinds of site, and an interstitial lies beside its partner or on an atom beside it. A binding energy is the separate parts' energy less the pair's, so it's positive where they attract. At a fixed charge the parts share it in the cheapest way that their counted states allow, which may leave a hole (h⁺) or an electron (e⁻) to the crystal. At a given Fermi level each has its own stable charge, and electrons come and go at that level. A neutral defect is the lowest of its neutral state and its charged ones with their carriers given to the crystal, at the band's edge or self-trapped. Each charge has the lowest sites, shape and spin that were found for it, so a level may join states on unlike sites. Levels are thermodynamic. Stable charges, structures and unlabelled values are HSE06's. A level at or just beyond an edge is of a localised state, and may lie inside the real gap, above all where HSE06's is too narrow. Another functional's values are for the same charges, from its own valence band, and may lie outside its own gap. They're left out where no such state was obtained in it, or its lowest isn't counted. A state isn't counted if a carrier has over 30% of its weight spread on the far half of the atoms, so shallow, hydrogen-like levels are missing, and such a donor or acceptor shows as charged across the gap. Nor is one in which the host breaks down at an extreme charge, by joining its anions with more holes than the parts bring or by further atoms leaving their sites, though most that have a milder charge's shape do count, as do most pairs with v_O at +2. Such states weren't searched in full. A state's energy is its cell's less the perfect cell's, with its electrons exchanged at the valence band's top and no reservoir for its atoms. Its nearest atoms are in Å from its middle. An atom's moment is the spin in its share of the cell, which can be a neighbour's dangling bond's. A small v is a vacancy.", "notes_with_values_in_HSE06_unless_they_name_another_method": ["Some of these results are doubtful; see the notes after them."], "band_gap_eV": {"HSE06": 1.35, "r2SCAN": 1.03}, "binding_energies": {"at_fixed_charge": [{"reaction": "Mg_In(-1) + Mg_In(-1) + 2 h⁺ → Mg_In–Mg_In(0)", "binding_eV": {"HSE06": -0.1}}, {"reaction": "Mg_In(-1) + Mg_In(-1) → Mg_In–Mg_In(-2)", "binding_eV": {"HSE06": -0.3, "r2SCAN": -0.29, "r2SCAN_in_the_large_cell": -0.29}}], "by_fermi_level_in_HSE06": [{"fermi_level": "the valence band's top", "reaction": "Mg_In(-1) + Mg_In(-1) → Mg_In–Mg_In(0) + 2 e⁻", "binding_eV": {"HSE06": -0.1}}, {"fermi_level": "mid-gap", "reaction": "Mg_In(-1) + Mg_In(-1) → Mg_In–Mg_In(-2)", "binding_eV": {"HSE06": -0.3}}, {"fermi_level": "the conduction band's bottom", "reaction": "Mg_In(-1) + Mg_In(-1) → Mg_In–Mg_In(-2)", "binding_eV": {"HSE06": -0.3}}], "between_neutral_defects_in_HSE06": {"binding_eV": {"HSE06": -0.1}, "with_their_carriers_in_the_crystal": ["Mg_In(-1)"]}, "further_apart_in_r2SCAN": {"charge": -2, "about": "Some pairings beyond nearest neighbours, on the nearest pair's kinds of site, each relaxed once at its spin, with no search. A negative energy means that it's bound more strongly.", "pairings": [{"sites_apart_Å": 5.91, "energy_above_the_nearest_pair_eV": {"r2SCAN": -0.09}}]}}, "stable_charges_in_HSE06": [0, -2], "charge_transition_levels": [{"transition": "(0/-2)", "above_valence_band_eV": {"HSE06": 0.1}, "below_conduction_band_in_HSE06_eV": 1.25}], "parts_alone": {"Mg_In": {"stable_charges_in_HSE06": [-1], "charge_transition_levels": []}}, "states": [{"method": "HSE06, with r²SCAN's change to the finer mesh in its energy", "charge": 1, "stable_for_fermi_levels_eV": null, "net_spin_μB": 1, "structure": "One P lies between the sites, with 1 P at 2.15 Å, 1 Mg at 2.58 Å and 2 In at 2.59 to 2.63 Å. One P lies between the sites, with 1 P at 2.15 Å, 1 In at 2.61 Å and 2 Mg at 2.62 to 2.64 Å. One Mg lies on a 4-fold site of In, with 4 P at 2.49 to 2.64 Å. One Mg lies 0.41 Å from a 4-fold site of In, with 4 P at 2.44 to 2.62 Å. A 4-fold site of P is empty, 1.01 Å from the P, 3.10 Å from the P and 4.89 Å from the Mg. A 4-fold site of P is empty, 3.30 Å from the P, 1.24 Å from the P and 2.70 Å from the Mg. The two empty sites are 4.18 Å apart. Its largest moments, in μB, are 0.42 on P, 0.22 on P and 0.10 on P.", "energy_eV": {"HSE06": 7356.913}, "of_which_Kumagai_Oba_correction_eV": 0.022}, {"method": "HSE06, with r²SCAN's change to the finer mesh in its energy", "charge": 0, "stable_for_fermi_levels_eV": [0.0, 0.1], "net_spin_μB": 0, "structure": "One P lies between the sites, with 1 P at 2.28 Å, 1 Mg at 2.53 Å and 2 In at 2.58 Å. One Mg lies 0.47 Å from a 4-fold site of In, with 4 P at 2.45 to 2.53 Å. One Mg lies on a 4-fold site of In, with 3 P at 2.48 to 2.50 Å. A 4-fold site of P is empty, 1.01 Å from the P, 2.87 Å from the Mg and 6.62 Å from the Mg.", "energy_eV": {"HSE06": 7356.566}, "of_which_Kumagai_Oba_correction_eV": 0, "nearest_atoms": ["P 1.00 -1.13 -1.00", "Mg 0.18 1.12 -0.18", "Mg -2.86 0.84 2.85", "P -0.62 -1.14 0.62", "P 1.73 2.24 1.35", "P -1.35 2.24 -1.73", "P -4.21 2.13 1.23", "P -1.23 2.13 4.20", "P -4.18 -0.82 4.18", "In 0.08 -2.39 -3.05", "In 3.05 -2.39 -0.08", "In 3.37 0.95 -3.37"], "next_state_found": {"method": "HSE06, with r²SCAN's change to the finer mesh in its energy", "higher_by_eV": {"HSE06": 0.25}, "net_spin_μB": 0, "structure": "One P lies between the sites, with 1 P at 2.28 Å, 2 In at 2.52 to 2.59 Å and 1 Mg at 2.60 Å. One Mg lies 0.33 Å from a 4-fold site of In, with 3 P at 2.47 to 2.48 Å. One Mg lies on a 4-fold site of In, with 4 P at 2.50 to 2.60 Å. A 4-fold site of P is empty, 1.09 Å from the P, 2.88 Å from the Mg and 2.65 Å from the Mg. Of the host's other atoms, these have drawn apart: In–P from 2.56 to 3.88 Å."}}, {"method": "HSE06, with r²SCAN's change to the finer mesh in its energy", "charge": -2, "stable_for_fermi_levels_eV": [0.1, 1.35], "net_spin_μB": 0, "structure": "One Mg lies on a 4-fold site of In, with 4 P at 2.50 to 2.54 Å. One Mg lies on a 4-fold site of In, with 4 P at 2.50 to 2.54 Å. Those two atoms are 4.13 Å apart.", "energy_eV": {"HSE06": 7356.764}, "of_which_Kumagai_Oba_correction_eV": 0.466, "nearest_atoms": ["Mg -1.46 0.00 1.46", "Mg 1.46 0.00 -1.46", "P 0.00 -1.41 0.00", "P 2.94 -1.43 -2.94", "P -2.95 -1.43 2.94", "P -2.93 1.49 0.01", "P 2.93 1.49 -0.01", "P 0.01 1.49 -2.93", "P -0.02 1.49 2.93"]}], "search": {"charges_tried": [-4, -3, -2, -1, 0, 1, 2], "r2SCAN_relaxations_in_the_small_cell": 225, "r2SCAN_relaxations_in_the_main_cell": 25, "HSE06_relaxations": 7}, "host_crystal": {"lattice": "relaxed in r²SCAN", "primitive_cell_Å": ["2.9536 -2.9536 0.0000", "-2.9536 0.0000 -2.9536", "2.9536 2.9536 0.0000"], "atoms_Å": ["In 0.0000 0.0000 0.0000", "P 1.4768 -1.4768 -1.4768"], "static_permittivity_in_r2SCAN_xx_yy_zz": [12.7, 12.7, 12.7], "supercells": {"small": {"atoms": 64, "nearest_image_Å": 11.8}, "main": {"atoms": 216, "nearest_image_Å": 17.7, "matrix": [[-3, -6, -3], [-3, 0, 3], [-3, 0, -3]], "k_point": [0.23, -0.23, -0.25]}, "large": {"atoms": 512, "nearest_image_Å": 23.6}}}, "notes_on_the_results": {"notes_with_values_in_HSE06_unless_they_name_another_method": ["Mg_In–Mg_In(0) has more of the host's atoms off their sites than at -2, so its further carriers may be held by the rearranged host as much as by the defect."]}, "run_times": ["search of many r²SCAN relaxations, four at a time, in the small cell, 9 runs (64 atoms): 513 to 2,867 s each on 16 vCPUs (AMD EPYC).", "r²SCAN relaxation, in the main cell, 27 runs: 4 to 14 s each on one H100.", "HSE06 band edges, in the primitive cell (2 atoms): 10 s on 32 vCPUs (AMD EPYC).", "r²SCAN band edges, in the primitive cell, 2 runs (2 atoms): 5 to 24 s each on 32 vCPUs (AMD EPYC).", "HSE06 relaxation, in the main cell, 8 runs: 12 to 45 s each on one H100.", "r²SCAN single point, in the main cell on 2×2×2 k-points, 11 runs: 8 to 15 s each on one H100.", "r²SCAN single point, in the main cell, 4 runs: 4 to 6 s each on one H100.", "r²SCAN relaxation, in the large cell, 3 runs: 12 to 20 s each on one H100."]}